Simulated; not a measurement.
{"formula": "Y2Te3", "space_group": "R-3m", "property": "point defect", "of": {"defect": "O on Te's site", "site": ["Te", "6c", 0, 0, 0.2196]}, "method": {"name": "HSE06 supercell at one k-point, with the atoms held where r²SCAN+rVV10 left them after a search in PBEsol, and corrected for its size", "program": "VASP 6.6.1, with our DFT code for the band gap and the permittivities, and pydefect 0.10.1 for the correction"}, "notes": ["Charges from +2 to −2 were calculated, in a supercell of 50 atoms whose images lie 11.5 Å apart. There, at one mean-value k-point, away from Γ, VASP relaxed 16 defect structures with PBEsol, and then, with r²SCAN+rVV10, the best at each charge that the defect held. A relaxation stops, often at its first step in the second functional, once it is predicted to gain under 4 meV more in the first or 8 meV in the second, and that gain is counted. One that runs out of steps may have up to 50 meV left. The size correction (after Kumagai and Oba) uses a static permittivity of 7.7 to 17.2 by axis. Of two sites it is on the one that is lowest at a charge of 0, by 1.88 eV in PBEsol. Its other charges were started only there, and on another site its levels may differ.", "An electron that might trap itself beside it wasn't sought. Only the nearest neighbours are listed, so longer bonds may be left out.", "The remaining notes are on the crystal's structure and ground state.", "The gap in r²SCAN+rVV10 is typically 20 to 30% too narrow, by our tests.", "With spin–orbit coupling a gap in r²SCAN+rVV10 is usually too narrow, so it needn't be nearer the real one than the gap without."], "caution": "The crystal's structure or ground state is in some doubt; see the notes after the results.", "values": {"host_band_gap_eV": 1.51, "stable_charges": [0], "transition_levels": []}, "structure": {"cell": {"a": 4.365, "c": 31.413}, "sites": [["Y", "6c", 0, 0, 0.3969], ["Te", "3a", 0, 0, 0], ["Te", "6c", 0, 0, 0.2196]], "relaxed_in": "r²SCAN+rVV10", "starting_structure": "a calculated one from the Alexandria database"}, "ground_state": {"method": "r²SCAN+rVV10", "program": "our DFT code", "energy_above_hull_meV_per_atom": 74, "magnetic_order": "none"}, "notes_on_the_results": {"notes": ["VASP then ran HSE06 on one of the defect's structures and on the perfect cell, with the atoms held. Those are the states that were stable in r²SCAN or might become so, and the hybrid hasn't tested any other charge. The valence-band top is the perfect cell's highest level, moved by r²SCAN's step from its k-point to the true top, and the gap of 1.5 eV is HSE06's by our DFT code. These values leave out spin–orbit coupling, which narrows the ground state's gap by 0.21 eV.", "The defect is neutral at every Fermi level, with no level found in the gap. No positive state was found to be stable in the gap. No negative state was found to be stable in the gap.", "Counting from the valence-band top, the study from r²SCAN+rVV10's energies, in the same gap, has no level in the gap.", "At a charge of 0, it has 3 Y at 2.20 Å, where Te had 3 Y at 2.97 Å, and lies 1.1 Å off the site.", "The remaining notes are on the crystal's structure and ground state.", "The crystal lies 74 meV per atom above another structure of this formula, one from the Materials Project in space group Fddd."], "on_the_method": {"known_error": "This sort of defect wasn't checked systematically, but donors' levels deeper than 0.1 eV were 0.3 eV from measured ones on average, and anion vacancies' 0.5 eV."}}, "run_times": {"this_property": ["Our DFT code, r²SCAN single point, 2 runs (5 atoms): 5 s (64 k-points) and 9 s (338 k-points) on 4 vCPUs (Intel Xeon).", "Our DFT code, r²SCAN single point with band energies, 4 runs (5 atoms): from 7 s (64 k-points, bands at 19 k-points) to 9 s (64 k-points, bands at 49 k-points) on 4 vCPUs (Intel Xeon), summing to 31 s.", "Our DFT code, HSE06 single point with band energies (5 atoms, 100 k-points, bands at 4 k-points): 80 s on 16 vCPUs (Intel Xeon).", "Our DFT code, r²SCAN DFPT Γ-point phonons, permittivity and Born charges with their ground state (5 atoms, 100 k-points, 500-point k-mesh for the density and further k-points of its own for the field's response): 71 s on 16 vCPUs (Intel Xeon).", "pydefect, finite-size charge corrections, 12 runs: 1 to 3 s each on 4 vCPUs (AMD EPYC), summing to 23 s.", "Its runs, timed or not, include those on the perfect crystal, and the semilocal search for the defect's structures."]}}